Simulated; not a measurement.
{"formula": "LaIrGa4", "space_group": "Cmcm", "property": "relaxed structure and formation energy", "method": {"name": "r²SCAN", "program": "dft", "known_error": "On alloys and other crystals with few anions or none in our tests, it missed measured formation enthalpies by 0.05 eV per atom and volumes by 1.5% on average. Its competing phases and elements may have used any of our builds. Put on one zero, their energies agreed within 0.13 meV per atom in nine of ten, but about one magnetic run in fifty ended in another state."}, "notes": ["A learned potential took the relaxation's first steps, and DFT finished it. No distortion of lower symmetry was looked for, except any that an order of spins or orbitals brings, so the crystal may be unstable against one.", "The values with spin–orbit coupling rest on a further run, with no atom moved. All the others leave it out.", "The hull is built from a list of measured and predicted phases of these elements, in the same method. Most of those were relaxed by a learned potential and then loosely by DFT, which in a few left the potential's cell as it was.", "In our tests the cohesive energies of 22 transition metals missed by 0.4 eV per atom on average, and a compound carries its elements' errors in proportion.", "The states at the Fermi level are averaged over about 0.1 eV.", "A label such as Ga1 counts that element's sites, in the structure's order.", "The formation energy is relative to double hcp La, fcc Ir and α-Ga.", "Our list of phases has no other structure of this formula, so none was compared."], "values": {"formation_energy_eV_per_atom": -0.672, "energy_above_hull_meV_per_atom": 49, "cohesive_energy_eV_per_atom": 4.41, "band_gap_eV": 0.0, "states_at_fermi_level_per_eV_per_atom": 0.31, "unenhanced_sommerfeld_coefficient_mJ_per_K2_per_mol_of_atoms": 0.72, "density_g_per_cm3": 8.78, "volume_Å3_per_atom": 19.23, "magnetic_order": "none", "formation_energy_with_spin_orbit_eV_per_atom": -0.667, "band_gap_with_spin_orbit_eV": 0.0, "states_at_fermi_level_with_spin_orbit_per_eV_per_atom": 0.32, "dimensions_of_bonding": 3, "is_polar": false, "nearest_neighbours_Å": {"Ir–Ga": 2.43, "Ga–Ga": 2.63, "La–Ga": 3.02}, "neighbours": {"La": "13 Ga at 3.02 to 3.42 Å and 2 Ir at 3.37 Å", "Ir": "7 Ga (1 at 2.43, 2 at 2.51 and 4 at 2.58 Å) and 2 La at 3.37 Å", "Ga1": "8 Ga (4 at 2.94, 2 at 3.02 and 2 at 3.33 Å) and 4 La at 3.32 Å [cuboctahedron]", "Ga2": "1 Ir at 2.43 Å, 8 Ga (4 at 2.94 and 4 at 3.15 Å) and 3 La (1 at 3.02 and 2 at 3.42 Å) [distorted cuboctahedron]", "Ga3": "3 Ir (1 at 2.51 and 2 at 2.58 Å), 6 Ga (1 at 2.63 and 5 at 3.02 to 3.15 Å) and 3 La (2 at 3.15 and 1 at 3.41 Å)"}, "lowest_mixture_of_other_formulas": [{"formula": "La2Ir3Ga9", "space_group": "Cmcm", "share_of_atoms": 0.753, "formation_energy_eV_per_atom": -0.731, "structure_is_by_analogy": true}, {"formula": "La3Ga8", "space_group": "Immm", "share_of_atoms": 0.177, "formation_energy_eV_per_atom": -0.727, "structure_is_from": "Alexandria"}, {"formula": "La2IrGa10", "space_group": "I4/mmm", "share_of_atoms": 0.07, "formation_energy_eV_per_atom": -0.597, "structure_is_by_analogy": true}], "energy_above_that_mixture_meV_per_atom": 49}, "structure": {"cell": {"a": 4.304, "b": 16.098, "c": 6.661}, "sites": [["La", "4c", 0, 0.3819, 0.25], ["Ir", "4c", 0, 0.7207, 0.25], ["Ga", "4a", 0, 0, 0], ["Ga", "4c", 0, 0.5696, 0.25], ["Ga", "8f", 0, 0.1865, 0.0528]], "relaxed_in": "r²SCAN", "before_relaxation": {"source": "a calculated one from the Alexandria database", "space_group": "Cmcm", "cell": {"a": 4.346, "b": 16.13, "c": 6.702}, "sites": [["La", "4c", 0, 0.3799, 0.25], ["Ir", "4c", 0, 0.7208, 0.25], ["Ga", "4a", 0, 0, 0], ["Ga", "4c", 0, 0.5681, 0.25], ["Ga", "8f", 0, 0.1847, 0.0522]]}}, "notes_on_the_results": {"notes": ["The relaxed crystal is itself among the listed phases, one from Alexandria.", "No lower state came from starting with parallel spins."]}, "run_times": {"relaxation_and_ground_state": ["The learned potential PET-MAD, first guess at the structure, which DFT may not use (12 atoms): 10 s on 4 vCPUs (AMD EPYC).", "r²SCAN single point, 5 runs (12 atoms): from 16 s (48 k-points, spin-polarised) to 27 s (160 k-points, spin-polarised, light settings) on 4 vCPUs (AMD EPYC), summing to 1.8 min.", "r²SCAN relaxation (12 atoms, 162 k-points, 6 steps): 14 s on 16 vCPUs (AMD EPYC).", "r²SCAN single point with band energies (12 atoms, 200 k-points, bands at 190 k-points): 17 s on 16 vCPUs (AMD EPYC).", "r²SCAN single point with density of states (12 atoms, 135 k-points, 1,080-point k-mesh for the density of states): 11 s on 16 vCPUs (AMD EPYC).", "r²SCAN+SOC single point with density of states (12 atoms, 135 k-points, 1,080-point k-mesh for the density of states): 49 s on 16 vCPUs (AMD EPYC).", "Together these used 32 vCPU-minutes."]}}